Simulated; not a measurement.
{"formula": "BaScGe", "space_group": "P4/nmm", "property": "a calculation that gave no result", "of": {"calculation": "magnetocrystalline anisotropy", "settings": {"functional": "r2SCAN", "self-consistent": false}}, "method": {"name": "magnetocrystalline anisotropy, for the crystal as relaxed in r²SCAN", "program": "dft"}, "notes": ["The remaining notes are on the crystal's structure and ground state.", "r²SCAN can give a metal moments that are too large, or that the real one lacks, and can choose the wrong order."], "structure": {"origin_choice": 2, "cell": {"a": 4.827, "c": 7.65}, "sites": [["Ba", "2c", 0.25, 0.25, 0.3575], ["Sc", "2a", 0.75, 0.25, 0], ["Ge", "2c", 0.25, 0.25, 0.8151]], "relaxed_in": "r²SCAN", "starting_structure": "a calculated one from the Alexandria database"}, "ground_state": {"method": "r²SCAN", "program": "dft", "energy_above_hull_meV_per_atom": 40, "magnetic_order": "ferromagnetic"}, "notes_on_the_results": {"notes": ["The anisotropy is not settled, since the spins' response to spin–orbit coupling could not be solved."]}, "run_times": {"this_calculation": ["r²SCAN single point with force-theorem magnetic anisotropy, stopped by an error (6 atoms, 216 k-points, spin-polarised): 18 s on 16 vCPUs (AMD EPYC)."]}}